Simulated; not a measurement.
{"formula": "Na4TbY3Te8", "space_group": "R-3m", "property": "refractive index and optical absorption", "method": {"name": "r²SCAN+rVV10 by independent particles, moved to HSE06's gap, without excitons, local fields, phonons or spin–orbit coupling", "program": "our DFT code", "known_error": "We have no test with 4f electrons held in the core, and in our tests on 54 other crystals with direct gaps over 1.2 eV, it missed the refractive index measured below the gap by 3% on average."}, "notes": ["If p, d or f levels of Te form a band edge, spin–orbit coupling mixes them, which can brighten a weak or forbidden transition, though not one that parity forbids, and can shrink the spread between polarisations. The 4f electrons of Tb are held in the core, so every transition from or to them is missing, and the real crystal can absorb light below these onsets.", "The onsets share the error of HSE06's gap. In our tests on six semiconductors with 4f electrons in the core, HSE06's gap was narrower than the measured one, mostly an edge of absorption, by 0.35 eV on average and by up to 0.6.", "The remaining notes are on the crystal's structure and ground state.", "Tb is calculated as trivalent, with its 4f electrons held in the core, so their moment and levels are left out. Its PAW file is pslibrary's, regenerated with an added f projector that was set by agreement with VASP.", "The gap in r²SCAN+rVV10 is typically 20 to 30% too narrow, by our tests.", "With spin–orbit coupling a gap in r²SCAN+rVV10 is usually too narrow, so it needn't be nearer the real one than the gap without.", "The ground state's values with spin–orbit coupling are our DFT code's without it, plus the changes that VASP finds in r²SCAN, since our DFT code can't add it with our PAW files that hold 4f electrons in the core."], "caution": "Some of these results are doubtful; see the notes after them.", "structure": {"cell": {"a": 8.796, "c": 22.287}, "sites": [["Na", "3a", 0, 0, 0], ["Na", "9e", 0.5, 0, 0], ["Tb", "3b", 0, 0, 0.5], ["Y", "9d", 0.5, 0, 0.5], ["Te", "6c", 0, 0, 0.2453], ["Te", "18h", 0.1665, 0.8335, 0.088]], "relaxed_in": "r²SCAN+rVV10", "starting_structure": "a calculated one from the Alexandria database"}, "values": {"refractive_index_at_long_wavelengths": 2.61, "electronic_permittivity": 6.79, "refractive_index_at_589_nm": 2.94, "refractive_index_at_589_nm_by_polarisation": {"across c": 3.03, "along c": 2.74}, "birefringence_at_long_wavelengths": 0.161, "birefringence_at_589_nm": 0.295, "abbe_number": null, "onset_of_direct_absorption_at_1_per_μm_eV": 2.83, "onset_above_band_gap_eV": 1.02, "onset_of_direct_absorption_at_10_per_μm_eV": 2.94, "direct_absorption_at_589_nm_per_μm": 0.0076, "efficiency_of_an_ideal_solar_cell_0.5_μm_thick_by_direct_absorption_percent": 4.2}, "ground_state": {"method": "r²SCAN+rVV10", "program": "our DFT code", "energy_above_hull_meV_per_atom": 0, "magnetic_order_without_4f_moments": "none"}, "notes_on_the_results": {"notes": ["Every transition is moved up by 0.35 eV, which makes the least direct gap 1.81 eV, as in HSE06. That is also its band gap. The calculated cell is nearly 4 copies of a smaller one, whose bands it folds together, so the least direct gap here may be an indirect gap of that smaller cell.", "The transition across r²SCAN+rVV10's least direct gap, at Γ in this cell's folded zone, is forbidden or nearly so: its Kane energy 2|p|²/m is under 0.01 eV. The first transition at that point whose mean Kane energy is 1 eV or more lies 1.03 eV higher.", "Direct absorption that is under 1 per μm, but can still matter in a thick piece, begins at the least direct gap of 1.81 eV.", "Some polarisation reaches 1 per μm at 2.83 eV, and at 2.97 eV all of them do, a spread of 0.14 eV. By axis, it is first reached at 2.83 eV across c and 2.97 eV along c.", "Up to 9 eV, the mean ε₂, smoothed by 0.1 eV, has peaks of 15 at 3.2 eV and 11 at 5.3 eV.", "Light of 589 nm lies above the direct gap, so the index there is the real part of a complex one, which we haven't tested and which can change fast with the wavelength. The mean index rises by 0.4070 from 656 to 486 nm, for an Abbe number of 4.8, which doesn't count, since the crystal absorbs at or near those wavelengths.", "Sunlight (AM1.5G) offers 19.4 mA/cm² above the band gap of 1.81 eV, of which a film 500 nm thick on a mirror, with no reflection at its front, absorbs 3.1. With only the radiative loss of a perfect absorber with that gap, a film's efficiency would be 4.2%.", "Spin–orbit coupling, which is left out, narrows the band gap by an estimated 0.30 eV, and may move the onsets by as much. The absorption at 589 nm could then be much stronger. A solar cell's efficiency could be far from this one.", "The remaining notes are on the crystal's structure and ground state.", "The ground state's band edges weren't searched for again with spin–orbit coupling, so its gap with that may be too wide."]}, "run_times": {"this_property": ["Our DFT code, HSE06 single point with band energies (16 atoms, 3×3×3 k-mesh, bands at 2 k-points): 2.4 min on 16 vCPUs (Intel Xeon).", "Our DFT code, r²SCAN+rVV10 single point with independent-particle optics (16 atoms, 50 k-points, 211 bands, k·p interpolation between the k-points): 3.1 min on 4 vCPUs (Intel Xeon).", "Our DFT code, r²SCAN+rVV10 single point with independent-particle optics (16 atoms, 50 k-points, 1 k-point for the optics, 46 empty bands): 61 s on 4 vCPUs (Intel Xeon).", "Together these used 54 vCPU-minutes."]}}